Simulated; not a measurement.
{"formula": "Sc4N2Te3", "space_group": "Pnma", "property": "relaxed structure and formation energy", "method": {"name": "r²SCAN", "program": "dft", "known_error": "On compounds other than oxides and halides in our tests, it missed measured formation enthalpies by 0.06 eV per atom and volumes by 1.6% on average. Its competing phases and elements may have used any of our builds. Put on one zero, their energies agreed within 0.13 meV per atom in nine of ten, but about one magnetic run in fifty ended in another state."}, "notes": ["A learned potential took the relaxation's first steps, and DFT finished it. No distortion of lower symmetry was looked for, except any that an order of spins or orbitals brings, so the crystal may be unstable against one.", "The values with spin–orbit coupling rest on a further run, with no atom moved. All the others leave it out.", "The hull is built from a list of measured and predicted phases of these elements, in the same method. Most of those were relaxed by a learned potential and then loosely by DFT, which in a few left the potential's cell as it was.", "In our tests the cohesive energies of 22 transition metals missed by 0.4 eV per atom on average, and a compound carries its elements' errors in proportion.", "A label such as Sc1 counts that element's sites, in the structure's order.", "The formation energy is relative to hcp Sc (ferromagnetic in r²SCAN, unlike the real metal; the moments lower that metal by about 40 meV per Sc atom), N₂ molecules and trigonal Te.", "Our list of phases has no other structure of this formula, so none was compared.", "The relaxed crystal is itself among the listed phases, one from the Materials Project.", "The gap in r²SCAN is typically 20 to 30% too narrow, by our tests."], "values": {"formation_energy_eV_per_atom": -1.657, "energy_above_hull_meV_per_atom": 113, "cohesive_energy_eV_per_atom": 5.27, "band_gap_eV": 1.29, "gap_is_direct": false, "least_direct_gap_eV": 1.32, "density_g_per_cm3": 4.81, "volume_Å3_per_atom": 22.67, "magnetic_order": "none", "formation_energy_with_spin_orbit_eV_per_atom": -1.652, "band_gap_with_spin_orbit_eV": 1.21, "least_direct_gap_with_spin_orbit_eV": 1.26, "dimensions_of_bonding": 3, "is_polar": false, "nearest_neighbours_Å": {"Sc–N": 2.02, "Sc–Te": 2.84}, "neighbours": {"Sc1": "2 N at 2.12 Å (83° apart), 1 Sc at 3.02 Å and 4 Te (2 at 3.09 and 2 at 3.14 Å) [1 more Te at 3.46 Å]", "Sc2": "2 N at 2.02 Å (88° apart) and 2 Te at 2.84 and 2.95 Å [ScN₂Te₂, with angles of 88, 95, 118 and 120°; 3 more Te at 3.91 to 4.01 Å]", "Sc3": "2 N at 2.05 and 2.11 Å (87° apart), 4 Te at 2.98 to 3.11 Å and 1 Sc at 3.03 Å [ScN₂Te₄ octahedron, uneven bonds, angles 77 to 109°]", "N": "4 Sc at 2.02 to 2.12 Å", "Te1": "4 Sc (1 at 2.84, 1 at 2.95 and 2 at 3.01 Å)", "Te2": "5 Sc at 2.98 to 3.14 Å"}, "lowest_mixture_of_other_formulas": [{"formula": "Sc2Te3", "space_group": "Fddd", "share_of_atoms": 0.556, "formation_energy_eV_per_atom": -1.443, "structure_is_from": "the Materials Project"}, {"formula": "ScN", "space_group": "Fm-3m", "share_of_atoms": 0.444, "formation_energy_eV_per_atom": -2.18, "structure_is_from": "the Materials Project"}], "energy_above_that_mixture_meV_per_atom": 113}, "structure": {"cell": {"a": 6.838, "b": 11.243, "c": 10.615}, "sites": [["Sc", "4c", 0.0783, 0.25, 0.1258], ["Sc", "4c", 0.3219, 0.25, 0.606], ["Sc", "8d", 0.1904, 0.0195, 0.9305], ["N", "8d", 0.0425, 0.6247, 0.0015], ["Te", "4c", 0.3924, 0.25, 0.8697], ["Te", "8d", 0.0888, 0.5705, 0.6745]], "relaxed_in": "r²SCAN", "before_relaxation": {"source": "a calculated one from the Materials Project", "space_group": "Pnma", "cell": {"a": 6.859, "b": 11.271, "c": 10.65}, "sites": [["Sc", "4c", 0.0786, 0.25, 0.1253], ["Sc", "4c", 0.3258, 0.25, 0.6091], ["Sc", "8d", 0.1916, 0.019, 0.9314], ["N", "8d", 0.0417, 0.6247, 0.0026], ["Te", "4c", 0.3956, 0.25, 0.8737], ["Te", "8d", 0.0889, 0.57, 0.6758]]}}, "notes_on_the_results": {"notes": ["Through its 2 N and 4 Te, Sc1 shares edges with 9 Sc, and corners with 4 Sc (Sc–Te–Sc 143 to 151°). Through its 2 N and 2 Te, Sc2 shares an edge with 1 Sc, and corners with 10 Sc (Sc–N/Te–Sc 98 to 123°). Through its 2 N and 4 Te, Sc3 shares edges with 5 Sc, and corners with 11 Sc (Sc–N/Te–Sc 98 to 151°).", "No moments survive from a start with parallel spins.", "The band gap is indirect, from Γ to a point near k = (0.25, 0, 0). At their nearest, the two edges' k-points lie 0.23 Å⁻¹ apart. The least direct gap lies at a point near k = (0.18, 0, 0). Here k is in the reciprocal axes of the conventional cell."]}, "run_times": {"relaxation_and_ground_state": ["The learned potential PET-MAD, first guess at the structure, which DFT may not use (36 atoms): 17 s on 4 vCPUs (Intel Xeon).", "r²SCAN single point, 2 runs (36 atoms): 24 s (12 k-points, spin-polarised) and 31 s (54 k-points) on 16 vCPUs (Intel Xeon).", "r²SCAN single point (36 atoms, 12 k-points): 33 s on 4 vCPUs (Intel Xeon).", "r²SCAN relaxation (36 atoms, 12 k-points, 7 steps): 24 s on 16 vCPUs (Intel Xeon).", "r²SCAN single point with band energies, 2 runs (36 atoms, 12 k-points): 13 s (bands at 12 k-points) and 39 s (bands at 48 k-points) on 16 vCPUs (Intel Xeon).", "r²SCAN+SOC single point with band energies (36 atoms, 12 k-points, bands at 11 k-points): 83 s on 16 vCPUs (Intel Xeon).", "Together these used 60 vCPU-minutes."]}}